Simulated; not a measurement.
{"formula": "Sc2RuPdGa4", "space_group": "Amm2", "property": "relaxed structure and formation energy", "method": {"name": "r²SCAN", "program": "dft", "known_error": "On alloys and other crystals with few anions or none in our tests, it missed measured formation enthalpies by 0.05 eV per atom and volumes by 1.5% on average. Its competing phases and elements may have used any of our builds. Put on one zero, their energies agreed within 0.13 meV per atom in nine of ten, but about one magnetic run in fifty ended in another state."}, "notes": ["A learned potential took the relaxation's first steps, and DFT finished it. No distortion of lower symmetry was looked for, except any that an order of spins or orbitals brings, so the crystal may be unstable against one.", "The hull is built from a list of measured and predicted phases of these elements, in the same method. Most of those were relaxed by a learned potential and then loosely by DFT, which in a few left the potential's cell as it was.", "In our tests the cohesive energies of 22 transition metals missed by 0.4 eV per atom on average, and a compound carries its elements' errors in proportion.", "The states at the Fermi level are averaged over about 0.1 eV.", "A label such as Sc1 counts that element's sites, in the structure's order.", "The formation energy is relative to hcp Sc (ferromagnetic in r²SCAN, unlike the real metal; the moments lower that metal by about 40 meV per Sc atom), hcp Ru, fcc Pd (ferromagnetic in r²SCAN, unlike the real metal; the moments lower that metal by about 10 meV per Pd atom) and α-Ga.", "Our list of phases has no other structure of this formula, so none was compared."], "caution": "Some of these results are doubtful; see the notes after them.", "values": {"formation_energy_eV_per_atom": -0.676, "energy_above_hull_meV_per_atom": 38, "cohesive_energy_eV_per_atom": 4.4, "band_gap_eV": 0.0, "states_at_fermi_level_per_eV_per_atom": 0.63, "unenhanced_sommerfeld_coefficient_mJ_per_K2_per_mol_of_atoms": 1.5, "density_g_per_cm3": 7.16, "volume_Å3_per_atom": 16.71, "magnetic_order": "none", "dimensions_of_bonding": 3, "is_polar": true, "nearest_neighbours_Å": {"Ru–Ga": 2.53, "Pd–Ga": 2.55, "Sc–Ru": 2.73, "Sc–Pd": 2.79}, "neighbours": {"Sc1": "3 Ru (1 at 2.73 and 2 at 3.01 Å), 10 Ga (4 at 2.92, 2 at 3.12 and 4 at 3.20 Å), 2 Pd at 3.45 Å and 2 Sc at 3.61 Å", "Sc2": "3 Pd (1 at 2.79 and 2 at 2.97 Å), 10 Ga (4 at 2.91, 2 at 3.05 and 4 at 3.26 Å), 2 Ru at 3.43 Å and 2 Sc at 3.61 Å", "Ru": "6 Ga (2 at 2.53 and 4 at 2.58 Å) and 5 Sc (1 at 2.73, 2 at 3.01 and 2 at 3.43 Å)", "Pd": "6 Ga (2 at 2.55 and 4 at 2.58 Å) and 3 Sc (1 at 2.79 and 2 at 2.97 Å)", "Ga1": "1 Pd at 2.55 Å, 2 Ga at 2.58 and 2.62 Å, 2 Ru at 2.58 Å and 5 Sc (2 at 2.91, 1 at 3.12 and 2 at 3.20 Å)", "Ga2": "1 Ru at 2.53 Å, 2 Pd at 2.58 Å, 2 Ga at 2.59 and 2.62 Å and 5 Sc (2 at 2.92, 1 at 3.05 and 2 at 3.26 Å) [2 more Ga at 3.22 Å]"}, "shortest_distances_of_other_pairs_Å": {"Ru–Pd": 3.98}, "lowest_mixture_of_other_formulas": [{"formula": "ScPdGa", "space_group": "Pnma", "share_of_atoms": 0.312, "formation_energy_eV_per_atom": -0.892, "structure_is_from": "the Materials Project"}, {"formula": "RuGa2", "space_group": "Fddd", "share_of_atoms": 0.25, "formation_energy_eV_per_atom": -0.439, "structure_is_from": "the Materials Project"}, {"formula": "Sc2RuGa3", "space_group": "P6_3/mmc", "share_of_atoms": 0.25, "formation_energy_eV_per_atom": -0.709, "structure_is_by_analogy": true}, {"formula": "Sc3PdGa5", "space_group": "P-62m", "share_of_atoms": 0.188, "formation_energy_eV_per_atom": -0.79, "structure_is_by_analogy": true}], "energy_above_that_mixture_meV_per_atom": 38}, "structure": {"cell": {"a": 6.474, "b": 4.24, "c": 9.74}, "sites": [["Sc", "2a", 0, 0, 0], ["Sc", "2b", 0.5, 0, 0.1636], ["Ru", "2a", 0, 0, 0.28], ["Pd", "2b", 0.5, 0, 0.8768], ["Ga", "4c", 0.199, 0, 0.7079], ["Ga", "4c", 0.3, 0, 0.447]], "relaxed_in": "r²SCAN", "before_relaxation": {"source": "a calculated one from the Open Quantum Materials Database", "space_group": "Amm2", "cell": {"a": 6.571, "b": 4.243, "c": 9.811}, "sites": [["Sc", "2a", 0, 0, 0], ["Sc", "2b", 0.5, 0, 0.1615], ["Ru", "2a", 0, 0, 0.2823], ["Pd", "2b", 0.5, 0, 0.8753], ["Ga", "4c", 0.1992, 0, 0.7085], ["Ga", "4c", 0.2987, 0, 0.4484]]}}, "notes_on_the_results": {"notes": ["In a separate calculation of its elastic constants at 0 K, a strain lowered the structure's energy, so it came out mechanically unstable. These values are for it undistorted.", "No lower state came from starting with parallel or opposed spins."]}, "run_times": {"relaxation_and_ground_state": ["The learned potential PET-MAD, first guess at the structure, which DFT may not use (8 atoms): 13 s on 4 vCPUs (AMD EPYC).", "r²SCAN single point, 9 runs (8 atoms): from 13 s (300 k-points, light settings) to 29 s (240 k-points, spin-polarised, light settings) on 4 vCPUs (AMD EPYC), summing to 2.9 min.", "r²SCAN single point, 4 runs (16 atoms, spin-polarised, light settings): from 16 s (120 k-points) to 31 s (150 k-points) on 16 vCPUs (AMD EPYC), summing to 92 s.", "r²SCAN relaxation (8 atoms, 288 k-points, 6 steps): 13 s on 16 vCPUs (AMD EPYC).", "r²SCAN single point with band energies (8 atoms, 320 k-points, bands at 261 k-points): 16 s on 16 vCPUs (AMD EPYC).", "Together these used 45 vCPU-minutes."]}}